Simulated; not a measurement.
{"formula": "Na3Fe2PdO6", "space_group": "C2/m", "property": "effective masses", "method": {"name": "r²SCAN+U without spin–orbit coupling or phonons, as the bare bands' conductivity masses, averaged over each edge's carriers at 300 K", "program": "The DFT code and BoltzTraP2 26.3.1"}, "notes": ["A carrier's mass is the harmonic mean over directions.", "The distance to the next band is the least at one k-point, among the states within 0.1 eV of the edge.", "The moments are held in their order, which a real crystal may have lost at 300 K. Another order, even of nearly the same energy, can halve or double a heavy mass.", "Values are capped at 50 mₑ. A heavier mass is only rough, and the interpolation's noise can make it far too light.", "These masses can depend strongly on the U, and with the same U two codes differed by a quarter in one of our tests. Real carriers in such a crystal may hop as small polarons, which are left out.", "The remaining notes are on the crystal's structure and ground state.", "r²SCAN+U can choose the wrong magnetic order, or give one to a crystal that really has none."], "caution": "Some of these results are doubtful; see the notes after them.", "values": {"electron_mass_mₑ": 18, "electron_masses_by_direction_mₑ": {"at 8° from the normal to the bc plane": 9.7, "along b": 27, "at 8° from c": 35}, "electron_density_of_states_mass_mₑ": 22, "effective_density_of_conduction_states_at_300_K_per_cm3": 2.7e+21, "distance_to_the_next_conduction_band_of_its_spin_eV": 0.0, "hole_mass_mₑ": 24, "hole_masses_by_direction_mₑ": {"along b": 15, "at 4° from a": 19, "at 4° from the normal to the ab plane": "over 50"}, "hole_density_of_states_mass_mₑ": 25, "effective_density_of_valence_states_at_300_K_per_cm3": 3.2e+21, "distance_to_the_next_valence_band_of_its_spin_eV": 0.58}, "structure": {"cell": {"a": 5.407, "b": 9.059, "c": 5.678, "beta": 110.19}, "sites": [["Na", "2a", 0, 0, 0], ["Na", "4g", 0, 0.3358, 0], ["Fe", "4h", 0, 0.1632, 0.5], ["Pd", "2d", 0, 0.5, 0.5], ["O", "4i", 0.2121, 0, 0.7193], ["O", "8j", 0.2354, 0.3307, 0.6986]], "relaxed_in": "r²SCAN+U (U = 2.5 eV on Fe)", "starting_structure": "a calculated one from the Alexandria database"}, "ground_state": {"method": "r²SCAN+U", "program": "dft", "energy_above_hull_meV_per_atom": 36, "magnetic_order": "antiferromagnetic"}, "notes_on_the_results": {"notes": ["Holes: 15.1 mₑ along b, 18.7 at 4° from a and 280 at 4° from the normal to the ab plane, with a harmonic mean of 24.3. Their density-of-states mass, with all bands and valleys, is 25.3 mₑ. At the edge's own wavevector, the next band of its spin lies 0.81 eV lower. Among the states within 0.1 eV of the edge, that vertical distance falls to about 0.58 eV.", "The gap of these bands, 1.36 eV, is well under HSE06's, 2.69, but HSE06 can overstate the gaps of such compounds, so either may be the nearer.", "The magnetic cell is twice as large as the crystal's primitive cell. That folds the bands, so the next band can be the same one, brought from another wavevector.", "The remaining notes are on the crystal's structure and ground state.", "The crystal has moments on Pd, which has no U, and in our tests on such compounds the gap in r²SCAN+U was typically a third of HSE06's."], "on_the_method": {"known_error": "We have no test on magnets or on bands as narrow as its electrons' and holes', whose masses depend strongly on the functional and the U, and whose real carriers often hop as small polarons."}}, "run_times": {"this_property": ["r²SCAN+U single point with band energies, 6 runs (24 atoms, 147 k-points, spin-polarised): from 11 s (bands at 1 k-point) to 86 s (bands at 320 k-points) on 16 vCPUs, summing to 4.5 min.", "BoltzTraP2, band interpolation and Boltzmann transport (24 atoms, 8 bands, 363 irreducible k-points): 6 s on 4 vCPUs (Intel Xeon).", "Together these used 73 vCPU-minutes."]}}